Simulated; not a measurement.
{"formula": "Ni5Cu2Al", "space_group": "I4/mmm", "property": "orbital make-up of the electronic states", "method": {"name": "r²SCAN, with Löwdin's projections of the states", "program": "our DFT code", "known_error": "In our tests on 61 crystals, our DFT code and VASP agreed within 0.05 eV on a centre and 1 point on a share nine times in ten, but another choice of orbitals often changes a share by 10 to 60% of itself, and typically moves a centre by 0.1 eV, or by 0.3 for an early metal's d and 0.7 for a metal's p."}, "notes": ["Our DFT code projects the states on free atoms' orbitals, made orthogonal by Löwdin's method, and our own script averages over energy, so counts and shares are approximate.", "A shell's centre is the mean energy of the middle 80% of its filled states, over all its element's atoms, and its marks are the means around their 10% and 90% points. Its count includes its share of the bonds, so a formally empty shell has one too.", "Energies are from the Fermi level, and states are counted down to −12 eV, or −17 for Al 3p. A shell may have gaps between its marks, so its centre is a mean and needn't be a level. Weight in a distant band can pull a mark far out, and the centre too.", "Densities of states are of both spins, and are converged to about 5%, except beside narrow peaks and in dips. Those at the Fermi level are averaged over about 0.1 eV, so beside a steep edge they take in its tail.", "The rest of the states lies in shells that aren't named, such as most elements' outer s, or in no orbital, as between the atoms. Most metals' empty p shells aren't projected on, so their neighbours' counts and shares take in part of that weight.", "The remaining notes are on the crystal's structure and ground state.", "r²SCAN can give a metal moments that are too large, or that the real one lacks, and can choose the wrong order."], "caution": "The crystal's structure or ground state is in some doubt; see the notes after the results.", "structure": {"cell": {"a": 3.566, "c": 13.772}, "sites": [["Ni", "2a", 0, 0, 0], ["Ni", "8g", 0, 0.5, 0.1239], ["Cu", "4e", 0, 0, 0.2496], ["Al", "2b", 0, 0, 0.5]], "relaxed_in": "r²SCAN", "starting_structure": "a calculated one from the Alexandria database"}, "values": {"filled_shells": {"Ni 3d": {"electrons_per_atom": 8.9, "centre_eV": -1.95, "lower_mark_eV": -3.9, "upper_mark_eV": -0.7}, "Cu 3d": {"electrons_per_atom": 9.7, "centre_eV": -2.97, "lower_mark_eV": -4.4, "upper_mark_eV": -1.3}, "Al 3p": {"electrons_per_atom": 2.5, "centre_eV": -4.34, "lower_mark_eV": -7.3, "upper_mark_eV": -1.7}}, "states_at_the_fermi_level_per_eV_per_atom": 0.56, "mean_states_per_eV_per_atom_in_ranges_from_the_fermi_level": {"−1.5 to 0 eV": 1.9, "−0.3 to 0 eV": 0.61, "0 to 0.3 eV": 0.69, "0 to 1.5 eV": 0.43}, "shares_at_the_fermi_level_percent": {"Ni 3d": 72, "Cu 3d": 8, "Al 3p": 4, "the rest": 16}, "states_at_the_fermi_level_per_eV_per_atom_of_its_element": {"Ni 3d": 0.64, "Cu 3d": 0.18, "Al 3p": 0.17}}, "ground_state": {"method": "r²SCAN", "program": "our DFT code", "energy_above_hull_meV_per_atom": 33, "magnetic_order": "ferromagnetic", "kind_of_order_is_decided_in_this_method": false}, "notes_on_the_results": {"notes": ["Within 1.5 eV of the Fermi level the density of states, per eV and atom and averaged over about 0.1 eV, is highest (3.20) at −1.20 eV. It stays above half of that from −1.68 to −0.58 eV, which reaches beyond those 1.5 eV. Within 1.5 eV of the Fermi level it is lowest (0.29) at the upper end of that range.", "The remaining notes are on the crystal's structure and ground state.", "The magnetic order is undecided, since the lowest states are too close to rank with confidence."]}, "run_times": {"this_property": ["Our DFT code, r²SCAN single point with density of states (8 atoms, 10×10×10 k-mesh, 19×19×19 k-mesh for the density of states, spin-polarised): 56 s on 16 vCPUs (AMD EPYC)."]}}